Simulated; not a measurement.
{"formula": "TaMo2Te2Se4", "space_group": "P3m1", "property": "electric field gradients and quadrupole couplings", "method": {"name": "r²SCAN+rVV10", "program": "dft", "known_error": "In our tests on 74 crystals, none a known magnet or with a U, 83 quadrupole couplings lay typically 10% from the measured ones, but small ones can be far off, and in four salts with nearly degenerate d orbitals Fe's Mössbauer splittings were mostly 1.6 to 3 times too large."}, "notes": ["The gradients are for atoms at rest. Vzz is the tensor's principal value of largest size. A coupling is the size of eQVzz/h, for the isotope's tabulated quadrupole moment Q (Stone, IAEA, INDC(NDS)-0833, 2021). A site's number counts its element's sites in the structure's order.", "Spin–orbit coupling is left out, which can move the gradients at and beside Ta and Te. In our tests it moved some heavy elements' by next to nothing, and Bi's in Bi₂Se₃ by over half.", "The gradients are those of the magnetic state, whose order, uneven filling of the orbitals or slight distortion can give a site a gradient or an asymmetry that the structure's symmetry forbids. Where it makes a site's atoms differ, the largest is given. An NQR line leaves out the hyperfine field of that order, which would split it.", "The remaining notes are on the crystal's structure and ground state.", "r²SCAN+rVV10 can give a metal moments that are too large, or that the real one lacks, and can choose the wrong order."], "caution": "The crystal's structure or ground state is in some doubt; see the notes after the results.", "values": {"sites": {"Ta": {"Vzz_1e21_V_per_m2": -14.2, "asymmetry": 0.0, "isotope": "181Ta", "quadrupole_coupling_size_MHz": 1087, "highest_NQR_line_MHz": 233}, "Mo1": {"Vzz_1e21_V_per_m2": -8.14, "asymmetry": 0.0, "Vzz_axis": "along c", "isotope": "95Mo", "quadrupole_coupling_size_MHz": 4.33, "highest_NQR_line_MHz": 1.3}, "Mo2": {"Vzz_1e21_V_per_m2": -8.24, "asymmetry": 0.0, "Vzz_axis": "along c", "isotope": "95Mo", "quadrupole_coupling_size_MHz": 4.38, "highest_NQR_line_MHz": 1.31}, "Te1": {"Vzz_1e21_V_per_m2": -16.9, "asymmetry": 0.0}, "Te2": {"Vzz_1e21_V_per_m2": -16.4, "asymmetry": 0.0}, "Se1": {"Vzz_1e21_V_per_m2": -11.1, "asymmetry": 0.0}, "Se2": {"Vzz_1e21_V_per_m2": -10.9, "asymmetry": 0.0}, "Se3": {"Vzz_1e21_V_per_m2": -11.5, "asymmetry": 0.0}, "Se4": {"Vzz_1e21_V_per_m2": -11.1, "asymmetry": 0.0}}}, "structure": {"cell": {"a": 3.387, "c": 21.053}, "sites": [["Ta", "1a", 0, 0, 0], ["Mo", "1a", 0, 0, 0.3607], ["Mo", "1b", "1/3", "2/3", 0.6683], ["Te", "1b", "1/3", "2/3", 0.0937], ["Te", "1b", "1/3", "2/3", 0.9064], ["Se", "1a", 0, 0, 0.5908], ["Se", "1a", 0, 0, 0.7458], ["Se", "1b", "1/3", "2/3", 0.2832], ["Se", "1b", "1/3", "2/3", 0.4382]], "relaxed_in": "r²SCAN+rVV10", "starting_structure": "a calculated one from the Alexandria database"}, "ground_state": {"method": "r²SCAN+rVV10", "program": "dft", "energy_above_hull_meV_per_atom": 106, "magnetic_order": "ferromagnetic", "kind_of_order_is_decided_in_this_method": false}, "notes_on_the_results": {"notes": ["By Löwdin's projections, Mo1's d orbitals hold 5.20 electrons, and dxy + dx²−y² − (dxz + dyz)/2 − dz² is −0.02, with z along the axis of Vzz; Mo2's d orbitals hold 5.20 electrons, and dxy + dx²−y² − (dxz + dyz)/2 − dz² is −0.02, with z along the axis of Vzz. These counts move charge from anions to cations, so they compare only between sites with like neighbours, and to about 0.03 electron. A positive imbalance makes Vzz more positive, but uneven p orbitals, which aren't counted, often outweigh it.", "At Ta, Te1, Te2, Se1, Se2, Se3 and Se4, a coarser mesh of k-points may change the gradient by up to a quarter, or by 0.04 × 10²¹ V/m² where it is small.", "The remaining notes are on the crystal's structure and ground state.", "The magnetic order is undecided, since the lowest states are too close to rank with confidence.", "The moments vanish in a run with spin–orbit coupling, so the magnetic order that is given may exist only without it."]}, "run_times": {"this_property": ["r²SCAN+rVV10 single point with electric field gradients, 2 runs (9 atoms, spin-polarised): 97 s (900 k-points) and 3.2 min (2,304 k-points) on 16 vCPUs (AMD EPYC).", "r²SCAN+rVV10 single point (9 atoms, 900 k-points, spin-polarised): 91 s on 16 vCPUs (AMD EPYC).", "Together these used 1.7 vCPU-hours."]}}